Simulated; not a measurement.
{"formula": "Rb2NiWS4", "space_group": "Fddd", "property": "Bader charges", "method": {"name": "r²SCAN+rVV10, with Bader's analysis of the density", "program": "our DFT code", "known_error": "In our tests on over 100 crystals, our DFT code's and VASP's mean charges of an element differed by 0.01 e in the median, and by about 0.3 e at most, in perchlorates, where our DFT code's match a calculation with all the electrons."}, "notes": ["A Bader charge is not an oxidation state: in a salt it's usually smaller, and in an alloy it also counts how the atoms share the space.", "Our own script averages the atoms' charges, and gives any maximum of the density on a bond between two like atoms of a non-metal or metalloid to those atoms.", "The values leave out spin–orbit coupling."], "caution": "The crystal's structure or ground state is in some doubt; see the notes after the results.", "values": {"mean_charges_e": {"Rb": 0.83, "Ni": 0.35, "W": 1.61, "S": -0.91}, "mean_basin_volumes_Å3": {"Rb": 27.6, "Ni": 13.0, "W": 15.4, "S": 30.9}}, "structure": {"origin_choice": 2, "cell": {"a": 5.319, "b": 13.351, "c": 23.355}, "sites": [["Rb", "16g", 0.125, 0.125, 0.3016], ["Ni", "8a", 0.125, 0.125, 0.125], ["W", "8b", 0.125, 0.125, 0.625], ["S", "32h", 0.1246, 0.2784, 0.8214]], "relaxed_in": "r²SCAN+rVV10", "starting_structure": "a calculated one from the Alexandria database"}, "ground_state": {"method": "r²SCAN+rVV10", "program": "our DFT code", "energy_above_hull_meV_per_atom": 0, "magnetic_order": "none"}, "notes_on_the_results": {"notes": ["The remaining notes are on the crystal's structure and ground state.", "At its size, the gap in r²SCAN+rVV10 is typically 20 to 40% too narrow, by our tests, and can be under half the real one."]}, "run_times": {"this_property": ["Our DFT code, r²SCAN+rVV10 single point with Bader charges (16 atoms, 160 k-points): 11 s on 16 vCPUs (AMD EPYC)."]}}